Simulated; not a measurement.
{"material": "amorphous Al₁O₁.₂₉N₀.₁₄ on SiGe", "family": "amorphous insulators on silicon, germanium and other cubic channels", "design": {"channel": "SiGe", "host": "Al", "guest": null, "share": 0.1, "nitrogen": 0.1}, "what": "one periodic stack of amorphous Al₁O₁.₂₉N₀.₁₄ and SiGe(001), with two interfaces", "formula": "Al60Ge44N10O91Si44", "method": "A stack is periodic, with two abrupt interfaces on SiGe(001), and has no native oxide, interlayer, hydrogen or fixed charge. The insulator has just enough extra anions to take the electrons of the faces' cut bonds. The channel is an unstrained, ordered cell of eight atoms, and not a random alloy. The insulator was melted and quenched between the faces by the learned potential PET-MAD, with every mass set to 25 u, under restraints that keep the channel whole, its back bonds free of anions, the anions apart and the film unpolarised. Then r²SCAN relaxed it for up to about eight steps at one k-point, with the channel's inner planes held, and lined up the two sides by the potentials at their atoms. The insulator's edges are medians over 6 cells of the glass alone, which PET-MAD quenched and r²SCAN relaxed. They are from PBE0 with 1/ε∞ of exact exchange, in one snapshot of PET-MAD's zero-point and 300 K vibrations. The channel's edges are HSE06's at r²SCAN's lattice, with the valence edge raised as spin–orbit coupling raises r²SCAN's. The code is our DFT code, but for the channel's lattice and spin–orbit shift and the glass's ε∞, which are VASP's.", "check_against_measurements": {"summary": "This method failed its check, against internal photoemission from one group on 12 channels and photoemission from seven groups on silicon. Between channels, a change in the insulator's conduction edge over the channel's valence edge was 0.68 eV off (root mean square), where 0.5 was allowed and predicting no change gives 0.70. A change of insulator was 0.69 eV off for electrons, against 0.64, and 0.87 for holes, against 0.92. Without silica, both were about twice as far off as predicting no change. Against internal photoemission, the conduction edges of insulators other than silica lay 0.5 eV too low on silicon, on average, and 0.5 eV too high on germanium. Barriers for holes were 0.7 eV too high on average, and Al₂O₃'s and HfO₂'s on silicon 0.9 to 2.3 eV too high. Nine of the alloy channels weren't compared, SiGe among them. The channel's gap, which the barrier for electrons subtracts, is unchecked, as are the density, the permittivity and the bonds.", "properties": {}}, "caveats": ["The potential feels no long-range field, and it sets where the ions near the interface end up, and so the interface's dipole. Melting eight pairs again in r²SCAN moved their mean barriers by up to 0.7 eV, and the standard errors leave that out.", "A stack has a gap if r²SCAN gives it over 0.3 eV at its one k-point. The others are averaged in, and the mean is unsound if they are the majority.", "By our own rule, a cell is partly crystallised if its cations' strongest Bragg peak is over half a perfect crystal's. Glassy ones have 0.15 to 0.4 of it, and some lie between.", "The hybrid's gaps of these glasses can miss those of real films by about 2 eV either way. Silica's is 9.9 eV against a measured 8.9 (Afanas'ev and Stesmans, 2000)."], "this_stack": {"electron_barrier_ev": 1.944, "hole_barrier_ev": 3.656, "r2scan_gap_at_one_k_point_ev": 0.89}, "mean_of_all_stacks": {"electron_barrier_ev": 2.255, "hole_barrier_ev": 3.343, "percent_with_a_gap": 80.0}, "partly_crystallised": false, "strongest_bragg_peak_of_the_cations": 0.136, "mean_atom_of_the_channel_faces": {"bonds_to_insulator_anions": 2.125, "bonds_to_insulator_cations": 0.188, "bonds_along_the_face": 0.0, "share_with_under_four_bonds": 0.0}, "largest_force_left_ev_angstrom": 0.115, "quench_ps": 13.8, "structure_from_learned_potential": {"lattice_angstrom": [[11.106, 0.0, 0.0], [0.0, 11.106, 0.0], [0.0, 0.0, 30.445]], "sites_fractional": [["Si", 0.9809, 0.9953, 0.4548], ["Ge", 0.2495, 0.2766, 0.4546], ["Si", 0.0072, 0.5058, 0.4511], ["Ge", 0.2033, 0.7261, 0.4719], ["Si", 0.5071, 0.0158, 0.4506], ["Ge", 0.708, 0.2442, 0.4562], ["Si", 0.4692, 0.4818, 0.4562], ["Ge", 0.7599, 0.7767, 0.4587], ["Si", 0.1228, 0.3866, 0.4048], ["Ge", 0.363, 0.1253, 0.4108], ["Si", 0.1109, 0.8692, 0.4137], ["Ge", 0.3667, 0.6388, 0.4172], ["Si", 0.6092, 0.3849, 0.4091], ["Ge", 0.876, 0.139, 0.4124], ["Si", 0.6172, 0.8754, 0.4092], ["Ge", 0.8752, 0.6323, 0.4117], ["Si", 0.0032, 0.2534, 0.3644], ["Ge", 0.2389, 0.9946, 0.3669], ["Si", 0.0012, 0.7487, 0.3645], ["Ge", 0.2551, 0.5097, 0.3644], ["Si", 0.4958, 0.2474, 0.3651], ["Ge", 0.7483, 0.0039, 0.3661], ["Si", 0.4992, 0.7461, 0.3663], ["Ge", 0.746, 0.5042, 0.3663], ["Si", 0.1223, 0.125, 0.3192], ["Ge", 0.3778, 0.375, 0.3192], ["Si", 0.1223, 0.625, 0.3192], ["Ge", 0.3778, 0.875, 0.3192], ["Si", 0.6223, 0.125, 0.3192], ["Ge", 0.8778, 0.375, 0.3192], ["Si", 0.6223, 0.625, 0.3192], ["Ge", 0.8778, 0.875, 0.3192], ["Si", 0.0027, 0.0, 0.2736], ["Ge", 0.2472, 0.25, 0.2736], ["Si", 0.0027, 0.5, 0.2736], ["Ge", 0.2472, 0.75, 0.2736], ["Si", 0.5027, 0.0, 0.2736], ["Ge", 0.7472, 0.25, 0.2736], ["Si", 0.5027, 0.5, 0.2736], ["Ge", 0.7472, 0.75, 0.2736], ["Si", 0.1223, 0.375, 0.228], ["Ge", 0.3778, 0.125, 0.228], ["Si", 0.1223, 0.875, 0.228], ["Ge", 0.3778, 0.625, 0.228], ["Si", 0.6223, 0.375, 0.228], ["Ge", 0.8778, 0.125, 0.228], ["Si", 0.6223, 0.875, 0.228], ["Ge", 0.8778, 0.625, 0.228], ["Si", 0.0027, 0.25, 0.1824], ["Ge", 0.2472, 0.0, 0.1824], ["Si", 0.0027, 0.75, 0.1824], ["Ge", 0.2472, 0.5, 0.1824], ["Si", 0.5027, 0.25, 0.1824], ["Ge", 0.7472, 0.0, 0.1824], ["Si", 0.5027, 0.75, 0.1824], ["Ge", 0.7472, 0.5, 0.1824], ["Si", 0.1223, 0.125, 0.1368], ["Ge", 0.3778, 0.375, 0.1368], ["Si", 0.1223, 0.625, 0.1368], ["Ge", 0.3778, 0.875, 0.1368], ["Si", 0.6223, 0.125, 0.1368], ["Ge", 0.8778, 0.375, 0.1368], ["Si", 0.6223, 0.625, 0.1368], ["Ge", 0.8778, 0.875, 0.1368], ["Si", 0.0044, 0.003, 0.0899], ["Ge", 0.258, 0.2403, 0.0932], ["Si", 0.0068, 0.4973, 0.0908], ["Ge", 0.2517, 0.7514, 0.0881], ["Si", 0.5136, 0.9941, 0.089], ["Ge", 0.7564, 0.2449, 0.0891], ["Si", 0.4996, 0.5093, 0.0918], ["Ge", 0.7489, 0.7482, 0.0908], ["Si", 0.1319, 0.3635, 0.0501], ["Ge", 0.3961, 0.1306, 0.0451], ["Si", 0.1278, 0.8826, 0.0441], ["Ge", 0.401, 0.6461, 0.0395], ["Si", 0.6273, 0.3849, 0.0521], ["Ge", 0.8934, 0.1275, 0.0384], ["Si", 0.6234, 0.8589, 0.0416], ["Ge", 0.8916, 0.6318, 0.0457], ["Si", 0.0504, 0.2381, 0.9947], ["Ge", 0.2526, 0.021, 0.001], ["Si", 0.9989, 0.7676, 0.9984], ["Ge", 0.2798, 0.479, 0.0112], ["Si", 0.5132, 0.2745, 0.0031], ["Ge", 0.7805, 0.9653, 0.9993], ["Si", 0.5225, 0.7175, 0.9711], ["Ge", 0.7423, 0.515, 0.0049], ["O", 0.7262, 0.3089, 0.668], ["Al", 0.906, 0.4255, 0.9208], ["O", 0.3949, 0.0982, 0.5823], ["N", 0.2223, 0.4299, 0.8124], ["O", 0.6092, 0.119, 0.4542], ["O", 0.3819, 0.6408, 0.8256], ["Al", 0.8065, 0.1808, 0.6841], ["O", 0.2758, 0.6556, 0.5218], ["Al", 0.5142, 0.1306, 0.8529], ["O", 0.1569, 0.4598, 0.7227], ["O", 0.1939, 0.2635, 0.5076], ["Al", 0.101, 0.3239, 0.8289], ["Al", 0.3742, 0.69, 0.8818], ["Al", 0.2213, 0.6031, 0.8204], ["O", 0.3866, 0.0975, 0.8925], ["Al", 0.8627, 0.4977, 0.7938], ["Al", 0.9949, 0.5359, 0.6085], ["Al", 0.8363, 0.4251, 0.6851], ["Al", 0.4421, 0.9529, 0.9168], ["Al", 0.2357, 0.1138, 0.5971], ["O", 0.7038, 0.6608, 0.603], ["O", 0.6052, 0.4211, 0.594], ["Al", 0.8947, 0.9593, 0.6265], ["O", 0.5913, 0.4354, 0.9108], ["O", 0.0901, 0.5979, 0.4823], ["O", 0.9327, 0.6444, 0.6473], ["O", 0.8345, 0.6528, 0.8108], ["Al", 0.1685, 0.3846, 0.9175], ["O", 0.5443, 0.9324, 0.5957], ["Al", 0.7076, 0.9259, 0.9009], ["Al", 0.9656, 0.2541, 0.6085], ["O", 0.403, 0.7986, 0.7316], ["Al", 0.613, 0.4234, 0.8495], ["Al", 0.2438, 0.8908, 0.8477], ["O", 0.9118, 0.9425, 0.5671], ["N", 0.4643, 0.6294, 0.927], ["O", 0.6219, 0.6961, 0.7675], ["Al", 0.8386, 0.6907, 0.8692], ["O", 0.3321, 0.9526, 0.9597], ["O", 0.0248, 0.0054, 0.823], ["N", 0.7347, 0.7701, 0.5172], ["O", 0.9323, 0.4039, 0.4768], ["O", 0.0891, 0.9858, 0.7319], ["O", 0.8469, 0.9616, 0.8702], ["O", 0.2542, 0.0303, 0.82], ["O", 0.6282, 0.2509, 0.8641], ["Al", 0.6327, 0.4306, 0.5384], ["O", 0.8986, 0.2785, 0.7165], ["Al", 0.9849, 0.8446, 0.7196], ["O", 0.9464, 0.4004, 0.6385], ["O", 0.3488, 0.0654, 0.7368], ["Al", 0.385, 0.5591, 0.5463], ["O", 0.9508, 0.3644, 0.8132], ["O", 0.791, 0.4038, 0.9642], ["N", 0.1037, 0.7166, 0.7112], ["O", 0.8162, 0.557, 0.9002], ["Al", 0.2904, 0.539, 0.6237], ["O", 0.2698, 0.8874, 0.6757], ["O", 0.7388, 0.4061, 0.8134], ["O", 0.438, 0.5969, 0.5991], ["O", 0.1523, 0.1412, 0.978], ["O", 0.8581, 0.9226, 0.4738], ["O", 0.0374, 0.44, 0.5585], ["Al", 0.7888, 0.6529, 0.5542], ["O", 0.3284, 0.617, 0.6764], ["O", 0.3366, 0.3895, 0.8935], ["O", 0.5544, 0.1167, 0.7903], ["O", 0.3706, 0.3801, 0.4668], ["Al", 0.3901, 0.4793, 0.6992], ["O", 0.6817, 0.0403, 0.5373], ["Al", 0.2677, 0.7428, 0.7031], ["Al", 0.028, 0.7468, 0.8118], ["O", 0.577, 0.9977, 0.8794], ["Al", 0.1463, 0.9882, 0.6753], ["Al", 0.0552, 0.5707, 0.7348], ["O", 0.0535, 0.0371, 0.4974], ["O", 0.4578, 0.9707, 0.4978], ["O", 0.9374, 0.8415, 0.7787], ["O", 0.831, 0.7668, 0.7143], ["N", 0.9916, 0.7578, 0.8719], ["O", 0.4209, 0.3836, 0.9838], ["Al", 0.0656, 0.9433, 0.5435], ["Al", 0.1334, 0.0561, 0.782], ["O", 0.5116, 0.5128, 0.51], ["O", 0.1081, 0.8011, 0.5216], ["O", 0.0468, 0.486, 0.8969], ["O", 0.8292, 0.3016, 0.8938], ["Al", 0.1702, 0.3502, 0.5537], ["O", 0.0638, 0.6905, 0.9605], ["N", 0.8665, 0.255, 0.5614], ["O", 0.2968, 0.3976, 0.6574], ["Al", 0.3957, 0.9437, 0.7067], ["O", 0.7723, 0.5017, 0.5331], ["Al", 0.0654, 0.7307, 0.6496], ["Al", 0.4277, 0.4647, 0.932], ["Al", 0.8978, 0.3929, 0.5324], ["O", 0.519, 0.9728, 0.673], ["N", 0.1098, 0.2217, 0.7782], ["N", 0.825, 0.1476, 0.7978], ["Al", 0.5223, 0.6944, 0.7222], ["O", 0.3479, 0.301, 0.734], ["Al", 0.9435, 0.242, 0.7689], ["Al", 0.1064, 0.6568, 0.5485], ["O", 0.7346, 0.5447, 0.6723], ["O", 0.4545, 0.5609, 0.7442], ["O", 0.6113, 0.5867, 0.8495], ["N", 0.1461, 0.6258, 0.6094], ["O", 0.1291, 0.2381, 0.593], ["Al", 0.7893, 0.9231, 0.5296], ["O", 0.9041, 0.5072, 0.737], ["O", 0.5214, 0.4526, 0.6681], ["O", 0.1854, 0.7819, 0.8124], ["Al", 0.8681, 0.986, 0.8117], ["Al", 0.3584, 0.3722, 0.8368], ["Al", 0.5928, 0.5622, 0.6306], ["Al", 0.0044, 0.9289, 0.8769], ["Al", 0.7693, 0.7688, 0.7688], ["Al", 0.5171, 0.59, 0.7997], ["O", 0.0317, 0.33, 0.9522], ["Al", 0.784, 0.6957, 0.6608], ["O", 0.9023, 0.1229, 0.6405], ["O", 0.7147, 0.7646, 0.8932], ["O", 0.2878, 0.4472, 0.5685], ["N", 0.0162, 0.8921, 0.6583], ["O", 0.6538, 0.6297, 0.9704], ["O", 0.6578, 0.285, 0.5146], ["O", 0.7653, 0.8702, 0.6389], ["O", 0.1505, 0.2504, 0.878], ["Al", 0.6881, 0.3071, 0.9266], ["Al", 0.2378, 0.1117, 0.8734], ["O", 0.1566, 0.9875, 0.5856], ["Al", 0.5139, 0.0093, 0.5482], ["O", 0.4906, 0.4279, 0.8143], ["O", 0.5942, 0.2285, 0.9624], ["Al", 0.0809, 0.6466, 0.9063], ["O", 0.6246, 0.1765, 0.6052], ["O", 0.7324, 0.9223, 0.7872], ["Al", 0.5059, 0.0833, 0.6279], ["Al", 0.3215, 0.2495, 0.6761], ["O", 0.7376, 0.0126, 0.9475], ["Al", 0.6456, 0.6105, 0.9071], ["O", 0.9001, 0.8619, 0.979], ["O", 0.2212, 0.6391, 0.8803], ["O", 0.4671, 0.2136, 0.6597], ["O", 0.371, 0.8474, 0.8776], ["Al", 0.6933, 0.0699, 0.7671], ["Al", 0.7857, 0.2646, 0.8386], ["Al", 0.4148, 0.1735, 0.769], ["O", 0.9461, 0.6423, 0.5627], ["O", 0.5853, 0.7235, 0.6699], ["O", 0.066, 0.6, 0.794], ["O", 0.1538, 0.9715, 0.8909], ["Al", 0.607, 0.8631, 0.6414], ["O", 0.5388, 0.8473, 0.9474], ["O", 0.3827, 0.2201, 0.8239], ["Al", 0.7216, 0.1868, 0.559], ["Al", 0.2065, 0.3522, 0.7577], ["Al", 0.5861, 0.3192, 0.6405], ["O", 0.2393, 0.4873, 0.955], ["O", 0.7258, 0.0772, 0.7125], ["O", 0.2293, 0.1244, 0.658]]}, "structure_after_r2scan": {"lattice_angstrom": [[11.106, 0.0, 0.0], [0.0, 11.106, 0.0], [0.0, 0.0, 30.445]], "sites_fractional": [["Si", 0.9746, 0.9905, 0.4553], ["Ge", 0.2473, 0.2738, 0.4536], ["Si", 0.0035, 0.5006, 0.4507], ["Ge", 0.1986, 0.7206, 0.472], ["Si", 0.5043, 0.0109, 0.4499], ["Ge", 0.7023, 0.2386, 0.4548], ["Si", 0.4658, 0.4783, 0.4557], ["Ge", 0.7552, 0.7714, 0.4576], ["Si", 0.1217, 0.3842, 0.4047], ["Ge", 0.3603, 0.123, 0.4111], ["Si", 0.1061, 0.8667, 0.4139], ["Ge", 0.3663, 0.6379, 0.4177], ["Si", 0.6074, 0.3828, 0.4092], ["Ge", 0.8748, 0.1393, 0.4137], ["Si", 0.6161, 0.8721, 0.4088], ["Ge", 0.8723, 0.6292, 0.4119], ["Si", 0.0012, 0.2522, 0.3643], ["Ge", 0.2372, 0.9916, 0.3665], ["Si", 0.9982, 0.7458, 0.3644], ["Ge", 0.2543, 0.5083, 0.3644], ["Si", 0.4935, 0.2455, 0.365], ["Ge", 0.748, 0.0028, 0.3662], ["Si", 0.4974, 0.7451, 0.3657], ["Ge", 0.7443, 0.5014, 0.3658], ["Si", 0.1223, 0.125, 0.3192], ["Ge", 0.3778, 0.375, 0.3192], ["Si", 0.1223, 0.625, 0.3192], ["Ge", 0.3778, 0.875, 0.3192], ["Si", 0.6223, 0.125, 0.3192], ["Ge", 0.8778, 0.375, 0.3192], ["Si", 0.6223, 0.625, 0.3192], ["Ge", 0.8778, 0.875, 0.3192], ["Si", 0.0027, 0.0, 0.2736], ["Ge", 0.2472, 0.25, 0.2736], ["Si", 0.0027, 0.5, 0.2736], ["Ge", 0.2472, 0.75, 0.2736], ["Si", 0.5027, 0.0, 0.2736], ["Ge", 0.7472, 0.25, 0.2736], ["Si", 0.5027, 0.5, 0.2736], ["Ge", 0.7472, 0.75, 0.2736], ["Si", 0.1223, 0.375, 0.228], ["Ge", 0.3778, 0.125, 0.228], ["Si", 0.1223, 0.875, 0.228], ["Ge", 0.3778, 0.625, 0.228], ["Si", 0.6223, 0.375, 0.228], ["Ge", 0.8778, 0.125, 0.228], ["Si", 0.6223, 0.875, 0.228], ["Ge", 0.8778, 0.625, 0.228], ["Si", 0.0027, 0.25, 0.1824], ["Ge", 0.2472, 0.0, 0.1824], ["Si", 0.0027, 0.75, 0.1824], ["Ge", 0.2472, 0.5, 0.1824], ["Si", 0.5027, 0.25, 0.1824], ["Ge", 0.7472, 0.0, 0.1824], ["Si", 0.5027, 0.75, 0.1824], ["Ge", 0.7472, 0.5, 0.1824], ["Si", 0.1223, 0.125, 0.1368], ["Ge", 0.3778, 0.375, 0.1368], ["Si", 0.1223, 0.625, 0.1368], ["Ge", 0.3778, 0.875, 0.1368], ["Si", 0.6223, 0.125, 0.1368], ["Ge", 0.8778, 0.375, 0.1368], ["Si", 0.6223, 0.625, 0.1368], ["Ge", 0.8778, 0.875, 0.1368], ["Si", 0.0029, 0.0025, 0.0897], ["Ge", 0.2581, 0.2394, 0.0936], ["Si", 0.0053, 0.4961, 0.0912], ["Ge", 0.2521, 0.7499, 0.0886], ["Si", 0.5138, 0.9913, 0.0891], ["Ge", 0.7567, 0.2438, 0.0898], ["Si", 0.4988, 0.5085, 0.0919], ["Ge", 0.7488, 0.7464, 0.0907], ["Si", 0.1253, 0.3571, 0.0507], ["Ge", 0.3924, 0.1248, 0.0453], ["Si", 0.1242, 0.8766, 0.0447], ["Ge", 0.3933, 0.6382, 0.0381], ["Si", 0.6238, 0.3796, 0.0528], ["Ge", 0.886, 0.1236, 0.0374], ["Si", 0.6194, 0.8521, 0.0405], ["Ge", 0.8875, 0.6249, 0.0447], ["Si", 0.0457, 0.2307, 0.9963], ["Ge", 0.2475, 0.0137, 0.002], ["Si", 0.995, 0.7627, 0.9987], ["Ge", 0.2703, 0.4714, 0.012], ["Si", 0.5078, 0.2701, 0.0045], ["Ge", 0.775, 0.959, 0.9991], ["Si", 0.5156, 0.71, 0.9723], ["Ge", 0.7356, 0.5077, 0.0049], ["O", 0.7179, 0.2967, 0.6673], ["Al", 0.8961, 0.4146, 0.9207], ["O", 0.3863, 0.0854, 0.5821], ["N", 0.213, 0.4178, 0.8121], ["O", 0.6092, 0.1105, 0.455], ["O", 0.3726, 0.6301, 0.8252], ["Al", 0.7982, 0.169, 0.6836], ["O", 0.2721, 0.6488, 0.5218], ["Al", 0.5036, 0.1188, 0.8531], ["O", 0.1434, 0.4442, 0.7224], ["O", 0.1916, 0.2556, 0.5066], ["Al", 0.0907, 0.3132, 0.8289], ["Al", 0.3655, 0.6792, 0.8816], ["Al", 0.212, 0.591, 0.8203], ["O", 0.376, 0.0861, 0.8925], ["Al", 0.8505, 0.4846, 0.7936], ["Al", 0.9879, 0.5248, 0.6077], ["Al", 0.8279, 0.4132, 0.6844], ["Al", 0.432, 0.9419, 0.9167], ["Al", 0.2279, 0.1026, 0.5969], ["O", 0.6972, 0.6491, 0.602], ["O", 0.5988, 0.4094, 0.5931], ["Al", 0.8863, 0.947, 0.6265], ["O", 0.5816, 0.4252, 0.9111], ["O", 0.0873, 0.5903, 0.4825], ["O", 0.925, 0.6326, 0.6465], ["O", 0.8248, 0.64, 0.8103], ["Al", 0.1591, 0.3741, 0.918], ["O", 0.5376, 0.9206, 0.5948], ["Al", 0.6957, 0.913, 0.9015], ["Al", 0.9583, 0.2427, 0.6076], ["O", 0.3946, 0.7845, 0.7311], ["Al", 0.6022, 0.4121, 0.85], ["Al", 0.2335, 0.8794, 0.8476], ["O", 0.9039, 0.9308, 0.5671], ["N", 0.4559, 0.6207, 0.9276], ["O", 0.6129, 0.6846, 0.7673], ["Al", 0.8279, 0.6782, 0.8688], ["O", 0.3235, 0.9437, 0.96], ["O", 0.0134, 0.992, 0.8228], ["N", 0.729, 0.761, 0.5162], ["O", 0.9295, 0.3973, 0.4761], ["O", 0.0788, 0.9746, 0.7318], ["O", 0.8354, 0.9473, 0.8699], ["O", 0.2428, 0.0193, 0.8202], ["O", 0.6168, 0.2394, 0.8645], ["Al", 0.6274, 0.4215, 0.5377], ["O", 0.8902, 0.2657, 0.7161], ["Al", 0.9758, 0.8312, 0.7193], ["O", 0.9387, 0.389, 0.6377], ["O", 0.3408, 0.0502, 0.7371], ["Al", 0.3793, 0.5508, 0.5461], ["O", 0.9409, 0.3536, 0.8128], ["O", 0.7823, 0.3957, 0.9642], ["N", 0.095, 0.703, 0.7111], ["O", 0.8064, 0.5451, 0.8997], ["Al", 0.2833, 0.5279, 0.6232], ["O", 0.2601, 0.8746, 0.6761], ["O", 0.7278, 0.3935, 0.8138], ["O", 0.4318, 0.5857, 0.599], ["O", 0.147, 0.1339, 0.9792], ["O", 0.8518, 0.9171, 0.4735], ["O", 0.0311, 0.4295, 0.5579], ["Al", 0.7829, 0.6433, 0.5532], ["O", 0.3206, 0.6044, 0.6762], ["O", 0.3275, 0.3779, 0.8939], ["O", 0.5447, 0.1036, 0.7904], ["O", 0.3655, 0.3791, 0.4667], ["Al", 0.3842, 0.467, 0.6983], ["O", 0.6749, 0.0303, 0.537], ["Al", 0.2586, 0.7292, 0.703], ["Al", 0.019, 0.7349, 0.8113], ["O", 0.5667, 0.9859, 0.8793], ["Al", 0.1369, 0.976, 0.6752], ["Al", 0.0447, 0.5573, 0.7347], ["O", 0.0476, 0.0278, 0.4984], ["O", 0.4535, 0.9638, 0.4968], ["O", 0.9275, 0.8272, 0.7781], ["O", 0.8217, 0.7534, 0.7136], ["N", 0.9817, 0.745, 0.8715], ["O", 0.4143, 0.377, 0.9853], ["Al", 0.0576, 0.933, 0.5441], ["Al", 0.1221, 0.0443, 0.7821], ["O", 0.5077, 0.5067, 0.5098], ["O", 0.1026, 0.7924, 0.5221], ["O", 0.0377, 0.4758, 0.8977], ["O", 0.8186, 0.2905, 0.8939], ["Al", 0.1641, 0.3405, 0.553], ["O", 0.0598, 0.6858, 0.9604], ["N", 0.8603, 0.2445, 0.5602], ["O", 0.2901, 0.3855, 0.657], ["Al", 0.3868, 0.9299, 0.7065], ["O", 0.767, 0.4918, 0.5322], ["Al", 0.0578, 0.7183, 0.6492], ["Al", 0.4146, 0.4565, 0.9331], ["Al", 0.892, 0.3828, 0.5312], ["O", 0.509, 0.9593, 0.672], ["N", 0.0996, 0.2099, 0.7786], ["N", 0.8142, 0.1364, 0.7977], ["Al", 0.5142, 0.6811, 0.7217], ["O", 0.3376, 0.2859, 0.734], ["Al", 0.9338, 0.2305, 0.7689], ["Al", 0.1012, 0.6468, 0.5479], ["O", 0.7265, 0.5325, 0.6714], ["O", 0.4477, 0.5468, 0.7438], ["O", 0.6015, 0.5754, 0.8494], ["N", 0.1389, 0.6143, 0.609], ["O", 0.1227, 0.228, 0.5922], ["Al", 0.7823, 0.9135, 0.5293], ["O", 0.8928, 0.4946, 0.7368], ["O", 0.5146, 0.4401, 0.6672], ["O", 0.176, 0.7702, 0.8124], ["Al", 0.8568, 0.9748, 0.8118], ["Al", 0.3486, 0.3593, 0.8371], ["Al", 0.5863, 0.5501, 0.6298], ["Al", 0.9927, 0.9157, 0.8769], ["Al", 0.7608, 0.7567, 0.7682], ["Al", 0.5077, 0.5779, 0.7997], ["O", 0.0242, 0.3194, 0.953], ["Al", 0.7763, 0.6835, 0.6601], ["O", 0.8938, 0.1113, 0.6398], ["O", 0.7054, 0.7523, 0.8934], ["O", 0.2813, 0.4382, 0.5678], ["N", 0.0075, 0.8791, 0.6583], ["O", 0.6466, 0.6197, 0.9705], ["O", 0.6524, 0.2771, 0.5135], ["O", 0.7565, 0.8584, 0.6386], ["O", 0.141, 0.2396, 0.8781], ["Al", 0.6788, 0.2978, 0.9271], ["Al", 0.2266, 0.0998, 0.8738], ["O", 0.1469, 0.977, 0.5867], ["Al", 0.5077, 0.9994, 0.5477], ["O", 0.4799, 0.4166, 0.8147], ["O", 0.5867, 0.2207, 0.9638], ["Al", 0.0723, 0.6367, 0.9065], ["O", 0.6155, 0.1658, 0.6039], ["O", 0.7232, 0.9107, 0.7865], ["Al", 0.4979, 0.0711, 0.6275], ["Al", 0.3134, 0.2373, 0.6759], ["O", 0.7306, 0.0023, 0.9469], ["Al", 0.635, 0.5986, 0.9073], ["O", 0.8963, 0.8569, 0.9793], ["O", 0.2123, 0.6269, 0.8802], ["O", 0.4594, 0.2017, 0.6592], ["O", 0.3598, 0.8364, 0.8778], ["Al", 0.6832, 0.0583, 0.7666], ["Al", 0.7737, 0.2519, 0.8389], ["Al", 0.4043, 0.1588, 0.7694], ["O", 0.94, 0.6327, 0.5619], ["O", 0.5773, 0.7111, 0.6694], ["O", 0.0575, 0.5884, 0.7938], ["O", 0.1421, 0.9596, 0.8907], ["Al", 0.5983, 0.8504, 0.6407], ["O", 0.5311, 0.838, 0.9466], ["O", 0.3735, 0.2079, 0.8238], ["Al", 0.7143, 0.1772, 0.5579], ["Al", 0.1963, 0.3391, 0.7574], ["Al", 0.5782, 0.3068, 0.6394], ["O", 0.234, 0.4763, 0.9552], ["O", 0.717, 0.0659, 0.712], ["O", 0.221, 0.1126, 0.658]]}, "definitions": "The barrier for holes is the channel's valence edge less the insulator's, and that for electrons is the insulator's conduction edge less the channel's. By our own rule, the glass's valence edge passes over one filled level for every 20 anions, which in oxides usually puts it 0.2 to 0.7 eV under the highest, and with nitrogen can put it further. Its conduction edge passes over up to as many empty levels that are spread over fewer than ten atoms.", "run_times": ["r²SCAN and HSE06 on the channel's crystal in our DFT code (8 atoms): 40 s on 16 vCPUs (AMD EPYC).", "melt, quench and vibrations of the glass with PET-MAD, 6 runs (124 atoms): 1,336 to 3,092 s each on 4 vCPUs (AMD EPYC, Intel Xeon).", "r²SCAN relaxation of the glass in our DFT code, 6 runs (124 atoms): 96 to 401 s each on 16 vCPUs (AMD EPYC, Intel Xeon).", "levels of the glass in our DFT code, once with HSE06 and twice with dielectric-dependent PBE0, 6 runs (124 atoms): 102 to 258 s each on 16 vCPUs (AMD EPYC, Intel Xeon).", "melt and quench of the insulator on the channel with PET-MAD, 10 runs (249 atoms): 451 to 1,046 s each on 16 vCPUs (AMD EPYC, Intel Xeon).", "r²SCAN relaxation of the stack in our DFT code, 10 runs (249 atoms): 116 to 423 s each on 16 vCPUs (AMD EPYC, Intel Xeon)."]}